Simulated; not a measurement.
{"formula": "Cs2CeTa2O7", "space_group": "C2/m", "property": "band gap", "method": {"name": "HSE06, without phonons or spin–orbit coupling", "program": "dft", "known_error": "In our tests HSE06 left no gap in two magnets that are measured to have one of about 1 eV or more."}, "notes": ["The calculation keeps the crystal's symmetry, so it could miss a gap that needs orbitals or charges to order, or atoms to pair.", "The remaining notes are on the crystal's structure and ground state.", "r²SCAN+U can choose the wrong magnetic order, or give one to a crystal that really has none."], "caution": "The crystal's structure or ground state is in some doubt; see the notes after the results.", "values": {"band_gap_eV": 0.0, "sizes_of_the_largest_moments_within_atomic_spheres_μB": {"Ce": 0.96}}, "structure": {"cell": {"a": 5.704, "b": 24.012, "c": 5.703, "beta": 90.32}, "sites": [["Cs", "8j", 0.2352, 0.1911, 0.2558], ["Ce", "4i", 0.2404, 0, 0.2564], ["Ta", "8j", 0.2487, 0.4138, 0.2495], ["O", "4g", 0, 0.0769, 0], ["O", "4g", 0, 0.4333, 0], ["O", "4h", 0, 0.0847, 0.5], ["O", "4h", 0, 0.4278, 0.5], ["O", "4i", 0.2078, 0, 0.7226], ["O", "8j", 0.2262, 0.3369, 0.2376]], "relaxed_in": "r²SCAN+U (U = 1 eV on Ce)", "starting_structure": "a calculated one from the Alexandria database"}, "ground_state": {"method": "r²SCAN+U", "program": "dft", "energy_above_hull_meV_per_atom": 39, "band_gap_eV": 0.0, "band_gap_with_spin_orbit_eV": 0.0, "magnetic_order": "ferromagnetic", "kind_of_order_is_decided_in_this_method": false}, "notes_on_the_results": {"notes": ["Neither spin has a gap at the Fermi level in HSE06.", "The remaining notes are on the crystal's structure and ground state.", "The crystal's relaxation began in space group I4/mmm with 12 atoms in the primitive cell, and didn't keep that symmetry.", "The magnetic order is undecided, since the lowest states are too close to rank with confidence.", "The crystal comes out as a metal with its U, which suits insulators: a U favours moments, and an order of charges or orbitals that would open a gap can be missed."]}, "run_times": {"this_property": ["HSE06 single point with band energies, 2 runs (24 atoms, 60 k-points, bands at 5 k-points, spin-polarised): 14 to 37 min each on 32 vCPUs (Intel Xeon).", "PBEsol+U single point, 2 runs (24 atoms, 9 k-points, spin-polarised): 23 to 30 s each on 4 vCPUs (Intel Xeon).", "PBEsol+U search for the lowest filling of the orbitals (24 atoms, 9 k-points, spin-polarised, light settings): 62 s on 4 vCPUs (Intel Xeon).", "Together these used 27 vCPU-hours."]}}